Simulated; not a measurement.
{"property": "core-level binding energies and their shifts (XPS)", "surface": "Si(100)-(2×1), with one F on each dimer atom", "species": "Sn(NMe2)4 (tetrakis(dimethylamido)tin), adsorbed whole. 1 of its N is bonded to 1 Si of the surface.", "structure_from": "r²SCAN+rVV10 in our DFT code relaxed it, after a search with a learned potential. It's the lowest structure found in which the adsorbate stays whole, but the search also met a lower product of a reaction. In that functional it lies at -1.14 eV from the clean slab and the free adsorbate.", "series": ["Core levels after adsorption of the compounds M(NMe2)4 on Si(100)-(2×1), with one F on each dimer atom, changing the central atom M", "Core levels after adsorption of Sn(NMe2)4 on Si(100), changing how the surface is ended"], "slab": "The slab was cut from the bulk crystal, with 7 atomic layers and an H-capped back. The lowest 2 layers and their H are held. Here its cell has 56 Si, 40 H, 8 F, Sn, 8 C and 4 N in all, on 1.18 nm², which makes 0.85 of the added species per nm².", "definition": "A binding energy is the energy that takes one electron out of that atom's core shell, with the other electrons relaxed and the nuclei held, as in the main line of an X-ray photoelectron spectrum (XPS). It counts from the clean face's vacuum level, with the substrate's own lines held where they are on the clean face, as spectra are aligned in practice. A measured spectrum counts from the sample's Fermi level, and so lies several eV lower, so it's the distances between the lines here, the substrate's included, that compare with one. A shift is this line less the other, so that a positive one is a higher binding energy. Its initial-state part is the change in the depth of the shell's Kohn–Sham level without a hole, and its final-state part is the rest, which is negative where the hole is better screened. Satellites, multiplets and vibrations are left out.", "method": "Plane-wave PAW DFT in VASP 6.6.1, in r²SCAN, HSE06 and PBEsol, all on that one structure, with a cutoff of 450 eV, real-space projectors, Gaussian smearing of 0.05 eV, a shifted 2×2 mesh, and the Coulomb kernel cut off across the vacuum. The PAW files are Si_GW, H, F, Sn_d, C and N_GW. Each energy is the difference of two self-consistent total energies, with and without the hole (ΔSCF). The hole is spherical and has no spin, and the rest of the core is frozen. The runs have no spin. The electron leaves the slab. Our own classical correction turns the thin slab, with a hole in every cell, into a thick solid with one hole. It treats the hole as a charge in a layered dielectric (after Komsa and Pasquarello, Phys. Rev. Lett. 110, 095505, 2013), whose permittivity is the slab's own answer to a field in r²SCAN. With a hole the bands' fillings are held, with few or no empty bands, so VASP's warnings of too few bands and of their order are expected. The energy is minimised until a step gains under 3 meV, or for at most 16 steps (twice, if those still gain over 30), in PBEsol from the ground state's orbitals, and then in each other functional from the last one's. That aims at the state which grows out of the ground state, though where the hole pulls an empty level down, electrons can drift into it. HSE06 took one point of that mesh, plus r²SCAN's change from there to the whole mesh. Charges are Bader's, from critic2, and count the hole's own. They're only a rough guide to a shift, since a hole makes its atom's basin swell, and the border between two atoms of one element moves easily. So a species' gain of Bader electrons overstates what the hole draws from the slab, most of all where its atom is bonded to the surface. A bond here is a distance within about 0.4 Å of the sum of two covalent radii.", "scale": "The calculation gives only differences, so each functional is made to match one measured line of each element, which no shift depends on: Sn 3d5/2 at 484.9 eV from the Fermi level in white tin (as given by the X-Ray Data Booklet), with HSE06 made to match r²SCAN on SnMe4 gas instead; N 1s at 405.52 eV in NH3 gas (as given by Jana and Herbert, 2023); C 1s at 290.84 eV in CH4 gas (as given by Wang and Chong, 2025); Si 2p3/2 at 107.1 eV in SiH4 gas (our estimate from the 107.3 eV that Ozaki et al., 2016 give for Si 2p, which we take for the doublet's centre). ", "known_errors": "Our lab check was on bare and ended faces of Si, Ge, diamond and SiC, small organic molecules on Si and Ge, and bare III–V faces. r²SCAN missed 31 measured shifts between two lines of one element in one sample by 0.12 eV on average, or 25% of their mean size (HSE06 by 0.12 eV and PBEsol by 0.14 eV), and by 0.6 at most, and had the right sign in 24 of the 25 of 0.2 eV or more. It missed 6 distances between lines of unlike elements by 0.17 eV on average, or 0.06% (HSE06 by 0.16 eV and PBEsol by 0.24 eV), and by 0.3 at most. In a change of those from one species or surface to another it missed by 0.23 eV, or 25% of the changes' mean size. That met our own marks. It had no case like this one, with such a species on this sort of substrate, so these values' errors may be larger. The scale of Sn is set in a metallic crystal, and carries over to other materials less well. On such scales r²SCAN's binding energies of gases were off from measurements by -0.1 to +0.1 eV for Sn, -1.2 to -0.3 eV for Ti, -1.1 to -0.3 eV for Cr, +0.3 to +0.4 eV for Fe and +0.2 to +0.9 eV for Co (at most 0.3%), and no other element was tested. A distance between such a line and another element's has that error too, and shifts between like compounds should be surer. On the molecules by which we chose the PAW files, r²SCAN's shifts differed on average from those of all-electron PySCF, whose whole core relaxes, by 0.03 eV for Sn (1%; 5 molecules; 0.17 eV in the final-state part alone), 0.04 eV for N (1%; 8 molecules; 0.02 eV in the final-state part alone), 0.05 eV for C (1%; 10 molecules; 0.03 eV in the final-state part alone) and 0.18 eV for Si (7%; 6 molecules; 0.11 eV in the final-state part alone). In tests on a few insulators and semiconductors, a line moved by 0.03 eV on average and 0.16 at most with the holes twice as far apart, at the same coverage (21 holes, in PBEsol); by 0.03 eV on average and 0.10 at most with a thicker slab (9 holes, in PBEsol); by 0.01 eV on average and 0.08 at most with a finer k-mesh (15 holes, in PBEsol); by 0.03 eV on average and 0.13 at most with a cutoff of 600 eV and exact projectors (9 holes, in r²SCAN). No shift of a surface species from a free molecule was checked against measurements, and such a one also has the error of the face's vacuum level. The lines are for this coverage, and include the field of the species in the other cells. In three PBEsol tests outside metals, a quarter of the coverage moved a line by 0.14 to 0.37 eV, or 14 to 27% of the species' change to the vacuum level. A line also depends on its structure: bonds 0.02 Å shorter moved one molecule's Hf 4f by 0.22 eV.", "substrate": {"about": "Its own lines are of a hole on one atom near the clean slab's middle, which is only 6 Å under its outermost atoms, moved by their initial-state shifts to the mean of that element's atoms there.", "binding_energy_eV": {"Si 2p3/2": {"r²SCAN": 105.54, "HSE06": 105.72, "PBEsol": 105.63}}, "standard_deviation_of_those_atoms'_levels_in_r²SCAN_eV": {"Si": 0.11}, "electronic_permittivity_in_the_slab's_middle_in_r²SCAN": 11.6, "change_of_the_vacuum_level_from_the_clean_face's_in_r²SCAN_eV": -1.67}, "lines": [{"line": "Sn 3d5/2", "atom": "Sn1", "which_is": "Sn in Sn(NMe2)4, bonded to 4 N", "atoms_like_it_with_itself": 1, "bond_lengths_ang": {"N": [2.0, 2.01, 2.03, 2.29]}, "height_over_the_clean_face's_outermost_heavy_atom_ang": 2.3, "doubt": "Its energy was slow to settle, probably as electrons drifted into a level that the hole pulls down. So every functional's value may include some or all of that transfer, and a measured line may be split, or lie higher. ", "binding_energy_eV": {"r²SCAN": 492.84, "HSE06": 492.99, "PBEsol": 492.59}, "shifts": [{"from": "free Sn(NMe2)4's Sn bonded to 4 N", "eV": {"r²SCAN": 1.36, "HSE06": 1.41, "PBEsol": 1.26}, "initial-state_part_in_r²SCAN_eV": 2.51, "final-state_part_in_r²SCAN_eV": -1.15}], "in_r²SCAN": {"bader_charge_without_and_with_the_hole_e": [2.06, 2.24], "species'_gain_of_bader_electrons_with_the_hole": 0.16, "correction_for_the_hole's_images_already_included_eV": 3.3}}, {"line": "N 1s", "atom": "N2", "which_is": "N in Sn(NMe2)4, bonded to 2 C and Sn, and to Si of the surface", "atoms_like_it_with_itself": 1, "bond_lengths_ang": {"C": [1.47, 1.49], "Sn": [2.29], "surface Si": [1.91]}, "height_over_the_clean_face's_outermost_heavy_atom_ang": 0.2, "binding_energy_eV": {"r²SCAN": 405.38, "HSE06": 405.55, "PBEsol": 405.4}, "shifts": [{"from": "free Sn(NMe2)4's N bonded to 2 C and Sn", "eV": {"r²SCAN": 2.0, "HSE06": 2.11, "PBEsol": 1.86}, "initial-state_part_in_r²SCAN_eV": 3.82, "final-state_part_in_r²SCAN_eV": -1.82}], "in_r²SCAN": {"bader_charge_without_and_with_the_hole_e": [-1.4, -1.27], "species'_gain_of_bader_electrons_with_the_hole": 0.2, "correction_for_the_hole's_images_already_included_eV": 3.02}}, {"line": "C 1s", "atom": "C3", "which_is": "C in Sn(NMe2)4, bonded to 3 H and N", "atoms_like_it_with_itself": 6, "bond_lengths_ang": {"H": [1.09, 1.1, 1.1], "N": [1.45]}, "height_over_the_clean_face's_outermost_heavy_atom_ang": 3.8, "binding_energy_eV": {"r²SCAN": 291.89, "HSE06": 291.91, "PBEsol": 291.83}, "shifts": [{"from": "free Sn(NMe2)4's C bonded to 3 H and N", "eV": {"r²SCAN": 0.92, "HSE06": 0.93, "PBEsol": 0.88}, "initial-state_part_in_r²SCAN_eV": 1.85, "final-state_part_in_r²SCAN_eV": -0.93}], "in_r²SCAN": {"bader_charge_without_and_with_the_hole_e": [0.36, -0.75], "species'_gain_of_bader_electrons_with_the_hole": 0.12, "range_of_the_like_atoms'_initial-state_shifts_from_this_one_eV": [-0.27, 0.17], "correction_for_the_hole's_images_already_included_eV": 3.52}}, {"line": "C 1s", "atom": "C4", "which_is": "C in Sn(NMe2)4, bonded to 3 H and N", "atoms_like_it_with_itself": 2, "bond_lengths_ang": {"H": [1.09, 1.09, 1.1], "N": [1.47]}, "height_over_the_clean_face's_outermost_heavy_atom_ang": 0.3, "binding_energy_eV": {"r²SCAN": 291.69, "HSE06": 291.77, "PBEsol": 291.56}, "shifts": [{"from": "free Sn(NMe2)4's C bonded to 3 H and N", "eV": {"r²SCAN": 0.73, "HSE06": 0.79, "PBEsol": 0.62}, "initial-state_part_in_r²SCAN_eV": 2.4, "final-state_part_in_r²SCAN_eV": -1.67}], "in_r²SCAN": {"bader_charge_without_and_with_the_hole_e": [0.32, -0.81], "species'_gain_of_bader_electrons_with_the_hole": 0.16, "range_of_the_like_atoms'_initial-state_shifts_from_this_one_eV": [0.0, 0.14], "correction_for_the_hole's_images_already_included_eV": 2.99}}, {"line": "N 1s", "atom": "N5", "which_is": "N in Sn(NMe2)4, bonded to 2 C and Sn", "atoms_like_it_with_itself": 3, "bond_lengths_ang": {"C": [1.45, 1.46], "Sn": [2.01]}, "height_over_the_clean_face's_outermost_heavy_atom_ang": 2.6, "binding_energy_eV": {"r²SCAN": 404.44, "HSE06": 404.51, "PBEsol": 404.55}, "shifts": [{"from": "free Sn(NMe2)4's N bonded to 2 C and Sn", "eV": {"r²SCAN": 1.06, "HSE06": 1.07, "PBEsol": 1.01}, "initial-state_part_in_r²SCAN_eV": 2.16, "final-state_part_in_r²SCAN_eV": -1.1}], "in_r²SCAN": {"bader_charge_without_and_with_the_hole_e": [-1.29, -1.18], "species'_gain_of_bader_electrons_with_the_hole": 0.12, "range_of_the_like_atoms'_initial-state_shifts_from_this_one_eV": [-0.06, 0.06], "correction_for_the_hole's_images_already_included_eV": 3.3}}, {"line": "Si 2p3/2", "atom": "Si6", "which_is": "surface Si bonded to F and 3 Si, and to N of the species", "atoms_like_it_with_itself": 1, "bond_lengths_ang": {"F": [1.76], "Si": [2.38, 2.45, 2.54], "species N": [1.91]}, "height_over_the_clean_face's_outermost_heavy_atom_ang": -1.1, "binding_energy_eV": {"r²SCAN": 106.89, "HSE06": 107.11, "PBEsol": 106.82}, "shifts": [{"from": "the substrate's own line", "eV": {"r²SCAN": 1.35, "HSE06": 1.39, "PBEsol": 1.19}, "initial-state_part_in_r²SCAN_eV": 1.07, "final-state_part_in_r²SCAN_eV": 0.28}], "in_r²SCAN": {"bader_charge_without_and_with_the_hole_e": [1.36, 0.28], "correction_for_the_hole's_images_already_included_eV": 2.74}}], "agreement_of_the_functionals": {"shifts_whose_sign_they_agree_on": 6, "shifts_whose_sign_they_disagree_on": 0, "their_mean_span": "0.15 eV, or 12% of the shifts' mean size"}, "clean_face's_top_atoms'_binding_energies_in_r²SCAN_eV": ["Si bonded to F and 3 Si, 1.5 Å deep: 106.64", "Si bonded to 4 Si, 2.7 Å deep: 105.44"], "structure": {"about": "In Å, with z along the outward normal. The atoms with lines are numbered, and the rest of the species and the slab's nearest atoms follow.", "cell_ang": [[10.872, 0.0, 0.0], [0.0, 10.872, 0.0], [0.0, 0.0, 26.0]], "atoms": ["Sn1 0.00 0.00 0.00", "N2 -0.89 0.41 -2.07", "C3 -2.55 -0.42 1.50", "C4 -2.33 0.10 -2.05", "N5 0.20 -1.97 0.31", "Si6 0.20 -0.35 -3.45", "C -0.72 1.89 -2.13", "H -2.81 0.43 -2.98", "H -2.81 0.65 -1.23", "H -2.50 -0.96 -1.92", "H 0.32 2.17 -2.02", "H -1.32 2.36 -1.34", "H -1.10 2.28 -3.08", "C 2.93 0.71 0.12", "N 1.62 0.96 0.69", "C 1.49 2.30 1.23", "H 2.99 -0.28 -0.32", "H 3.68 0.77 0.92", "H 3.20 1.44 -0.65", "H 1.57 3.09 0.47", "H 0.55 2.41 1.77", "H 2.30 2.47 1.95", "C -0.52 -2.90 -0.54", "C 1.48 -2.48 0.77", "H -0.56 -3.88 -0.05", "H -1.55 -2.57 -0.68", "H -0.06 -3.06 -1.52", "H 1.96 -1.76 1.43", "H 2.17 -2.73 -0.05", "H 1.31 -3.40 1.35", "C -2.15 1.92 1.12", "N -1.57 0.59 1.14", "H -1.42 2.68 0.87", "H -2.54 2.16 2.12", "H -3.00 2.02 0.43", "H -2.08 -1.41 1.53", "H -3.41 -0.46 0.81", "H -2.95 -0.21 2.50", "F 1.48 0.01 -2.30", "F -3.20 -2.97 -2.34", "F 2.38 2.79 -2.38", "F 2.27 -2.76 -2.37", "Si 0.91 1.32 -5.00", "Si 1.70 -2.25 -3.80", "F -3.50 2.97 -2.31", "Si -1.69 -1.31 -4.86", "F -0.69 5.45 -2.35", "F -6.00 0.17 -2.34", "Si -1.96 4.14 -5.07", "Si -4.65 1.43 -5.05", "Si -2.71 -3.20 -3.87", "Si -3.80 3.29 -3.87", "Si 2.74 2.29 -3.88", "Si -1.04 5.92 -3.86", "Si -0.51 2.72 -6.29", "Si -3.18 -0.01 -6.24", "Si -6.46 0.54 -3.84"]}, "run_times": ["the ground state of a slab in VASP, in PBEsol and then r²SCAN, with its answer to a field (117 atoms): 760 s on 16 vCPUs (AMD EPYC).", "the ground state of a slab in VASP, in PBEsol and then r²SCAN and then HSE06 (117 atoms): 791 s on 16 vCPUs (Intel Xeon).", "a core hole of a slab in VASP, in PBEsol and then r²SCAN, 6 runs (117 atoms): 297 to 508 s each on 16 vCPUs (AMD EPYC, Intel Xeon).", "a core hole of a slab in VASP, in PBEsol and then r²SCAN and then HSE06, 6 runs (117 atoms): 498 to 829 s each on 16 vCPUs (AMD EPYC, Intel Xeon)."]}